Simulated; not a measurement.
{"formula": "Ti6O11(OH)2", "space_group": "C2/m", "property": "phonon spectrum", "method": {"name": "harmonic phonons by finite displacements in r²SCAN", "program": "The DFT code for the forces and phonopy 4.13 for the dynamical matrices, with our own scripts for the force constants, their interpolation and the sums", "known_error": "In our tests of r²SCAN on insulators without moments, the highest optical frequency at Γ, without any longitudinal shift, was typically 1.3% from the measured one (91 crystals) and the entropy at 298 K 1.2% (62), with nine in ten within about 6 and 4%, but one soft polar mode was 30% too low. Those tests had phonopy's usual interpolation, and not this one, which hasn't been tested against measurement. It's least sure for the softest sound waves, which it can make too stiff or too soft, and so for the displacements, above all in layers, chains or molecules."}, "notes": ["The force constants are from frozen waves at 6 distinct wavevectors, on a superlattice that is at least 7 Å across. One further wave was calculated apart, and the interpolation doesn't use it.", "The LO–TO splitting is from Born charges and ε∞ found by perturbation theory with r²SCAN.", "The optical frequencies at Γ are without the shift of the longitudinal modes.", "On a superlattice under 10 Å across the displacements may be off by 5% or more, since it has few of the long waves on which they rest.", "The sums over the modes are given whether or not the crystal survives to each temperature, and leave out anharmonicity and thermal expansion.", "An instability between the calculated wavevectors could be missed, as could a weak one to a uniform strain.", "The Debye temperature is that of a Debye spectrum with the same mean frequency, and can lie far from the usual one, which rests on the sound waves.", "Wavevectors q are in the reciprocal axes of the conventional cell.", "The remaining notes are on the crystal's structure and ground state.", "In a wide-gap oxide of Ti, V, Nb, Ta, Mo or W, the gap in r²SCAN is typically 0 to 15% below the measured edge of absorption, by our tests."], "values": {"has_imaginary_modes": false, "highest_frequency_cm-1": 3596, "optical_frequencies_at_gamma_cm-1": [119, 122, 124, 128, 167, 173, 175, 182, 187, 200, 206, 219, 225, 237, 240, 250, 250, 251, 258, 258, 266, 273, 292, 295, 310, 313, 327, 336, 368, 375, 393, 395, 426, 430, 446, 461, 472, 477, 488, 494, 513, 515, 518, 522, 541, 587, 593, 613, 634, 635, 664, 683, 756, 791, 842, 854, 896, 1001, 3560, 3569], "highest_longitudinal_frequency_at_gamma_cm-1": 3595, "frequencies_at_zone_boundary_cm-1": {"q = (1, 0, 0)": [35, 44, 98, 98, 118, 125, 145, 164, 171, 184, 185, 188, 190, 207, 215, 223, 236, 237, 244, 247, 247, 261, 261, 262, 271, 286, 308, 310, 321, 324, 346, 377, 386, 394, 399, 424, 429, 447, 451, 471, 478, 492, 494, 498, 514, 522, 557, 559, 593, 598, 635, 637, 643, 664, 759, 771, 832, 844, 880, 957, 972, 3560, 3596], "q = (0, 0, 1/2)": [48, 69, 80, 80, 141, 145, 149, 155, 166, 175, 183, 185, 205, 207, 211, 217, 219, 233, 243, 244, 245, 262, 268, 275, 281, 286, 313, 320, 329, 343, 344, 366, 380, 413, 423, 428, 429, 446, 447, 492, 495, 503, 508, 512, 513, 522, 548, 562, 575, 590, 623, 623, 637, 663, 743, 758, 816, 859, 877, 903, 1057, 3560, 3569], "q = (1, 0, 1/2)": [51, 59, 95, 110, 126, 128, 154, 159, 169, 176, 183, 190, 194, 201, 215, 220, 226, 239, 243, 250, 256, 260, 261, 262, 267, 296, 298, 319, 325, 340, 362, 365, 371, 391, 422, 429, 430, 447, 448, 467, 486, 494, 495, 513, 515, 521, 535, 576, 589, 590, 629, 637, 663, 680, 684, 769, 847, 848, 879, 967, 986, 3561, 3586], "q = (1/2, 1/2, 1/2)": [116, 137, 149, 153, 158, 167, 169, 175, 176, 179, 194, 195, 202, 221, 223, 237, 246, 247, 284, 285, 303, 333, 334, 336, 344, 362, 366, 369, 371, 372, 386, 386, 396, 399, 414, 433, 447, 447, 457, 465, 473, 482, 486, 500, 592, 601, 602, 606, 612, 620, 632, 666, 668, 756, 766, 798, 814, 837, 862, 887, 935, 3558, 3566], "q = (1/2, 1/2, 0)": [121, 127, 133, 149, 152, 157, 161, 171, 179, 180, 200, 206, 215, 221, 223, 238, 243, 250, 284, 286, 306, 327, 335, 347, 348, 353, 355, 358, 373, 373, 380, 387, 396, 411, 420, 432, 441, 442, 457, 469, 473, 483, 490, 503, 589, 595, 605, 607, 616, 617, 628, 667, 671, 769, 774, 778, 810, 834, 862, 889, 934, 3558, 3567]}, "dispersion_cm-1": {"(ζ, 0, 0)": {"ζ = 0": [0, 0, 0, 120, 122, 124, 128, 167, 173, 175, 187, 194, 200, 206, 219, 225, 237, 240, 250, 250, 253, 258, 259, 266, 276, 295, 304, 312, 313, 329, 336, 368, 389, 395, 401, 426, 430, 446, 461, 472, 477, 488, 494, 513, 518, 522, 528, 587, 592, 593, 629, 634, 635, 664, 756, 769, 842, 854, 896, 900, 1005, 3560, 3595], "ζ = 1/2*": [25, 29, 66, 107, 120, 134, 140, 146, 171, 180, 186, 197, 207, 207, 217, 224, 230, 242, 242, 250, 250, 259, 259, 265, 276, 289, 306, 311, 317, 326, 343, 371, 389, 395, 400, 425, 430, 446, 456, 472, 474, 491, 494, 507, 514, 522, 547, 569, 593, 596, 635, 635, 639, 664, 757, 770, 841, 844, 881, 932, 994, 3560, 3595], "ζ = 1": [35, 44, 98, 98, 118, 125, 145, 164, 171, 184, 185, 188, 190, 207, 215, 223, 236, 237, 244, 247, 247, 261, 261, 262, 271, 286, 308, 310, 321, 324, 346, 377, 386, 394, 399, 424, 429, 447, 451, 471, 478, 492, 494, 498, 514, 522, 557, 559, 593, 598, 635, 637, 643, 664, 759, 771, 832, 844, 880, 957, 972, 3560, 3596]}, "(0, ζ, 0)": {"ζ = 0": [0, 0, 0, 119, 122, 124, 131, 167, 174, 175, 182, 187, 200, 206, 219, 233, 237, 242, 250, 250, 251, 259, 266, 273, 284, 292, 295, 310, 313, 327, 336, 368, 375, 393, 395, 426, 446, 461, 472, 477, 488, 493, 513, 515, 515, 518, 541, 587, 593, 613, 634, 634, 664, 683, 756, 791, 830, 842, 854, 896, 1001, 3560, 3569], "ζ = 1/2*": [122, 131, 138, 138, 155, 159, 159, 164, 176, 191, 196, 212, 214, 221, 224, 236, 244, 249, 284, 286, 306, 326, 335, 346, 349, 353, 355, 357, 374, 376, 377, 388, 397, 411, 419, 433, 439, 444, 455, 470, 473, 485, 487, 504, 589, 596, 605, 605, 615, 619, 630, 667, 671, 768, 774, 777, 810, 834, 862, 890, 934, 3558, 3567], "ζ = 1": [35, 44, 98, 98, 118, 125, 145, 164, 171, 184, 185, 188, 190, 207, 215, 223, 236, 237, 244, 247, 247, 261, 261, 262, 271, 286, 308, 310, 321, 324, 346, 377, 386, 394, 399, 424, 429, 447, 451, 471, 478, 492, 494, 498, 514, 522, 557, 559, 593, 598, 635, 637, 643, 664, 759, 771, 832, 844, 880, 957, 972, 3560, 3596]}, "(0, 0, ζ)": {"ζ = 0": [0, 0, 0, 119, 122, 124, 128, 167, 173, 175, 182, 187, 200, 206, 219, 225, 237, 240, 250, 250, 258, 259, 266, 266, 277, 295, 309, 313, 327, 336, 355, 368, 383, 395, 426, 430, 446, 451, 472, 477, 480, 494, 513, 514, 518, 522, 533, 548, 587, 593, 617, 634, 635, 664, 740, 756, 820, 854, 888, 896, 1057, 3560, 3569], "ζ = 1/4*": [26, 38, 77, 102, 104, 137, 140, 163, 179, 181, 182, 186, 202, 210, 210, 223, 224, 237, 245, 248, 251, 260, 267, 273, 278, 291, 311, 316, 330, 338, 351, 367, 381, 403, 425, 430, 440, 447, 454, 483, 494, 497, 513, 513, 515, 522, 541, 552, 583, 591, 618, 631, 636, 664, 742, 756, 818, 857, 882, 900, 1057, 3560, 3569], "ζ = 1/2": [48, 69, 80, 80, 141, 145, 149, 155, 166, 175, 183, 185, 205, 207, 211, 217, 219, 233, 243, 244, 245, 262, 268, 275, 281, 286, 313, 320, 329, 343, 344, 366, 380, 413, 423, 428, 429, 446, 447, 492, 495, 503, 508, 512, 513, 522, 548, 562, 575, 590, 623, 623, 637, 663, 743, 758, 816, 859, 877, 903, 1057, 3560, 3569]}}, "density_of_states": {"bin_width_cm-1": 200, "percent_of_modes": [18, 36, 22, 12, 8, 0, 0, 0, 0, 0, 0, 0, 0, 0, 0, 0, 0, 3]}, "mean_frequency_cm-1": 512, "mean_frequency_by_element_cm-1": {"Ti": 325, "O": 434, "H": 1576}, "debye_temperature_of_the_mean_frequency_K": 982, "widest_gap_cm-1": 2501, "branch_groups": [{"branches": 61, "range_cm-1": [0, 1057], "kinetic_energy_percent": {"O": 64, "Ti": 30}}, {"branches": 2, "range_cm-1": [3558, 3596], "kinetic_energy_percent": {"H": 94}}], "zero_point_energy_meV_per_atom": 95.2, "vibrational_free_energy_meV_per_atom": {"50 K": 95, "100 K": 94, "200 K": 88, "298 K": 75, "600 K": 3, "1000 K": -146}, "vibrational_entropy_J_per_K_mol_atoms": {"50 K": 0.6, "100 K": 3.0, "200 K": 9.5, "298 K": 15.6, "600 K": 29.5, "1000 K": 41.2}, "isochoric_heat_capacity_J_per_K_mol_atoms": {"50 K": 1.6, "100 K": 5.9, "200 K": 13.2, "298 K": 17.3, "600 K": 21.9, "1000 K": 23.4}, "isochoric_specific_heat_at_298_K_J_per_g_K": 0.731, "mean_on_site_force_constant_N_per_m": {"Ti": 393, "O": 252, "H": 256}, "rms_displacement_along_one_axis_at_298_K_Å": {"Ti": 0.07, "O": 0.089, "H": 0.166}, "rms_displacement_along_one_axis_at_0_K_Å": {"Ti": 0.039, "O": 0.058, "H": 0.145}, "rms_displacement_by_axis_at_298_K_Å": {"Ti": {"a": 0.076, "b": 0.066, "c": 0.07}, "O": {"a": 0.089, "b": 0.094, "c": 0.085}, "H": {"a": 0.109, "b": 0.208, "c": 0.165}}}, "structure": {"cell": {"a": 14.744, "b": 3.732, "c": 9.311, "beta": 97.46}, "sites": [["Ti", "4i", 0.1147, 0, 0.0914], ["Ti", "4i", 0.1656, 0, 0.4473], ["Ti", "4i", 0.2284, 0, 0.7712], ["O", "2a", 0, 0, 0], ["O", "4i", 0.0636, 0, 0.3009], ["O", "4i", 0.1249, 0, 0.6178], ["O", "4i", 0.1703, 0, 0.9233], ["O", "4i", 0.237, 0, 0.2505], ["O", "4i", 0.2971, 0, 0.5654], ["O", "4i", 0.357, 0, 0.8747], ["H", "4i", 0.0009, 0, 0.6859]], "relaxed_in": "r²SCAN", "starting_structure": "a calculated one from the Materials Project"}, "ground_state": {"method": "r²SCAN", "program": "dft", "energy_above_hull_meV_per_atom": 36, "magnetic_order": "none"}, "notes_on_the_results": {"notes": ["For the interpolation, each force constant, apart from the dipoles' part, which is summed by Ewald's method, is shared among its pair's periodic images, with weights that fall as the seventh power of their distance, and the shares are then adjusted to meet Born and Huang's conditions of rotational invariance and zero stress. That leaves the modes at the superlattice's own wavevectors as they were calculated.", "Calculated apart, the lowest mode is 34 cm⁻¹ at q = (1/8, 1/8, −1/8), where the interpolation gives 38.", "The zone's boundary is listed only where a wave doubles the cell. The softest mode there has 59% of its kinetic energy on Ti and 41% on O, and moves the atoms mostly along b.", "The dispersion's lines are in the reciprocal axes of the conventional cell, and run from Γ up to the wave that doubles the primitive cell. A point with * is interpolated, which is least sure for the lowest branches, and can make a real mode imaginary, or an imaginary one real. At ζ = 0 the longitudinal modes have their shift for that direction. On a superlattice under 10 Å across, a low mode with * can be off by half or more, as one was in our test of HfVGe."]}, "run_times": {"this_property": ["r²SCAN single point (21 atoms, 80 k-points): 35 s on 4 vCPUs (Intel Xeon).", "r²SCAN single point, 209 runs: from 6 s (21 atoms, 80 k-points) to 4.3 min (168 atoms, 12 k-points) on 16 vCPUs, summing to 3.1 h.", "r²SCAN DFPT permittivity and Born charges with their ground state (21 atoms, 40 k-points, further k-points of its own for the field's response): 30 s on 16 vCPUs (Intel Xeon).", "phonopy, phonon spectrum and thermal properties from given force constants (21 atoms): 30 s on 4 vCPUs (Intel Xeon).", "phonopy, phonon spectrum and thermal properties from given force constants (21 atoms): 91 s on 1 vCPU (Intel Xeon).", "phonopy, phonon density of states from given force constants (21 atoms): 34 s on 1 vCPU (Intel Xeon).", "phonopy, phonon dispersion from given force constants (21 atoms): 1 s on 1 vCPU (Intel Xeon).", "Together these used 50 vCPU-hours."]}}